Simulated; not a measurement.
{"formula": "BaAg2SiTe3S", "space_group": "Cm", "property": "band gap under pressure", "method": {"name": "r²SCAN+rVV10, from cells of slightly less and more volume with the shape and atoms relaxed, at 0 K", "program": "dft", "known_error": "In our tests of r²SCAN on nine mostly stiff crystals without moments, the gap's dE/d ln V was on average 1.0 eV from the measured one and its dE/dP 7 meV per GPa, though a soft crystal's error per GPa can be many times that."}, "notes": ["The slopes leave out spin–orbit coupling, which can change them.", "The remaining notes are on the crystal's structure and ground state.", "r²SCAN+rVV10 puts Cu's and Ag's filled d levels too high, so such a compound's gap is typically 0.6 to 1.1 eV too narrow, and can close."], "caution": "Some of these results are doubtful; see the notes after them.", "values": {"gap_slope_with_pressure_meV_per_GPa": null, "gap_slope_with_log_volume_eV": null, "least_direct_gap_slope_with_log_volume_eV": null, "hydrostatic_bulk_modulus_GPa": 31.3}, "structure": {"cell": {"a": 8.87, "b": 10.448, "c": 6.552, "beta": 129.08}, "sites": [["Ag", "4b", 0, 0.24, 0], ["Ba", "2a", 0.4491, 0, 0.4528], ["Si", "2a", -0.0065, 0, 0.5405], ["Te", "2a", 0.6488, 0, 0.1205], ["Te", "4b", 0.1441, 0.1975, 0.5181], ["S", "2a", 0.0182, 0, 0.8829]], "relaxed_in": "r²SCAN+rVV10", "starting_structure": "a calculated one from the Open Quantum Materials Database"}, "ground_state": {"method": "r²SCAN+rVV10", "program": "dft", "energy_above_hull_meV_per_atom": 59, "band_gap_eV": 0.82, "band_gap_with_spin_orbit_eV": 0.82, "magnetic_order": "none"}, "notes_on_the_results": {"notes": ["With 2% less and more volume (steps of 0.02 in ln V), and the shape and atoms relaxed, the pressure changes by +0.65 and −0.61 GPa, which is a bulk modulus of 31.3 GPa. Each 1% of volume changes a by 0.90%, b by −0.01% and c by 0.50%, and the angles too.", "The r²SCAN+rVV10 gap changes by −82 meV when squeezed and by +91 meV when stretched. Those make no single slope. The squeezed side alone gives a dE/d ln V of 4.10 eV and the stretched side 4.55, and neither counts as a result.", "The least direct gap changes by −82 meV when squeezed and by +91 meV when stretched. Those make no single slope. The squeezed side alone gives a dE/d ln V of 4.10 eV and the stretched side 4.55, and neither counts as a result.", "Its elastic constants didn't settle whether the structure is mechanically stable, and these results are for it with its symmetry kept."]}, "run_times": {"this_property": ["r²SCAN+rVV10 relaxation in a fixed cell, 7 runs (8 atoms, 168 k-points): from 19 s (3 steps) to 31 s (6 steps) on 16 vCPUs (AMD EPYC), summing to 2.6 min.", "r²SCAN+rVV10 single point with band energies, 2 runs (8 atoms, 105 k-points, bands at 61 k-points): 10 to 11 s each on 16 vCPUs (AMD EPYC).", "r²SCAN+rVV10 single point with band energies (8 atoms, 48 k-points, bands at 45 k-points): 19 s on 4 vCPUs (AMD EPYC).", "Together these used 49 vCPU-minutes."]}}